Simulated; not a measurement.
{"formula": "In3GaBi4", "space_group": "P-43m", "property": "band gap", "method": {"name": "HSE06, without phonons or spin–orbit coupling", "program": "dft", "known_error": "In our tests HSE06 closed several narrow gaps, of up to 0.3 eV, and an optical one of 0.75 eV. A zero can also be false where the real crystal has a lower symmetry."}, "caution": "The crystal's structure or ground state is in some doubt; see the notes after the results.", "structure": {"cell": {"a": 6.372}, "sites": [["In", "3c", 0, 0.5, 0.5], ["Ga", "1b", 0.5, 0.5, 0.5], ["Bi", "4e", 0.2095, 0.2095, 0.2095]], "relaxed_in": "r²SCAN+rVV10", "starting_structure": "a calculated one from the Alexandria database"}, "values": {"band_gap_eV": 0.0, "band_gap_with_spin_orbit_eV": null}, "ground_state": {"method": "r²SCAN+rVV10", "program": "dft", "energy_above_hull_meV_per_atom": 85, "band_gap_eV": 0.0, "band_gap_with_spin_orbit_eV": 0.0, "magnetic_order": "none"}, "notes_on_the_results": {"notes": ["HSE06 with spin–orbit coupling wasn't run, since so plain a metal would have no gap with it either.", "The remaining notes are on the crystal's structure and ground state.", "Spin–orbit coupling takes the ground state's density of states at the Fermi level from 0.55 to 0.31 per eV per atom. So large a change may come from a sharp peak, and is then unreliable."]}, "run_times": {"this_property": ["HSE06 single point with band energies (8 atoms, 54 k-points, bands at 7 k-points): 83 s on 16 vCPUs (Intel Xeon)."]}}